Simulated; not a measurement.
{"formula": "Tb2B2C3", "space_group": "Cmmm", "property": "optical response and colour of a metal", "method": {"name": "r²SCAN", "program": "our DFT code", "known_error": "In our tests on 21 metals, its reflectance near 633 nm missed the measured one by 4 percentage points in the median, but by 19 to 28 in copper, TiN and AuAl₂, and in an earlier test by 38 in VN."}, "notes": ["The spectrum is that of independent particles, without local fields or spin–orbit coupling. The free electrons' damping isn't calculated, but taken as 0.1 eV. The transitions between bands are smeared by 0.1 eV, and their lifetimes, which would smooth peaks and dips, are left out.", "A reflectance is a flat surface's at normal incidence, and the colour is that of its mirror reflection in daylight. They and ε are means over polarisations. The film is free-standing and has that mean ε, and the sunlight is AM1.5G. The sphere is far smaller than the wavelength, and a value for a range is a mean over photon energy.", "The 4f electrons of Tb are held in the core, so every transition from or to them is missing.", "The lowest plasmon is taken as the first energy at which ε₁ rises through zero with an ε₂ under 2, or under 5 if that zero is sharp. The strongest peak of energy loss can lie far higher. Over 8 eV ε₁ often grazes zero, so the plasmon can be many eV wide, and another zero could have counted. Its energy hasn't been tested against measurement.", "The remaining notes are on the crystal's structure and ground state.", "Tb is calculated as trivalent, with its 4f electrons held in the core, so their moment and levels are left out. Its PAW file is pslibrary's, regenerated with an added f projector that was set by agreement with VASP."], "values": {"unscreened_plasma_energy_of_free_electrons_eV": 3.47, "least_unscreened_plasma_energy_over_polarisations_eV": 3.25, "polarisation_of_plasmon_and_onset": "none, as they are those of the mean ε", "lowest_plasmon_eV": 15.64, "interband_onset_eV": null, "reflectance_percent": {"450 nm": 41, "550 nm": 47, "633 nm": 49, "650 nm": 48}, "permittivity_at_633_nm": {"ε1": 3.2, "ε2": 19}, "interband_ε2": {"0.5 eV": 27, "0.75 eV": 21, "1 eV": 19, "1.25 eV": 19, "1.5 eV": 18, "2 eV": 19, "3 eV": 12, "5 eV": 6.1}, "colour_CIELAB": {"L*": 74, "a*": 0, "b*": 6, "C*": 6}, "sunlight_absorbed_by_an_opaque_piece_percent": 51, "daylight_through_a_10_nm_film_percent": 28, "width_of_hyperbolic_range_eV": 0.0, "absorption_of_a_small_sphere_in_water_um2_per_um3": {"400 to 700 nm": 18, "700 to 1350 nm": 6.9}, "mean_interband_ε2_from_800_to_2500_nm": 20}, "structure": {"cell": {"a": 3.389, "b": 13.239, "c": 3.694}, "sites": [["Tb", "4i", 0, 0.1368, 0], ["B", "4j", 0, 0.2834, 0.5], ["C", "2c", 0.5, 0, 0.5], ["C", "4j", 0, 0.3996, 0.5]], "relaxed_in": "r²SCAN", "starting_structure": "a calculated one from the Materials Project"}, "ground_state": {"method": "r²SCAN", "program": "our DFT code", "energy_above_hull_meV_per_atom": 120, "magnetic_order_without_4f_moments": "none"}, "notes_on_the_results": {"notes": ["The free electrons' plasma energy is 3.47 eV (3.6 along a, 3.6 along b and 3.2 along c). The mean ε₁ first rises through zero at 0.85 eV, but with an ε₂ of 22 that is too damped to count as a plasmon. The lowest zero that is sharp, or has little loss, is the plasmon at 15.64 eV.", "The mean ε₂ of the transitions between bands is already over 1 at 0.3 eV, the lowest energy that is looked at, so no onset is given. A clear window, in which it stays under 1 just above the plasmon, is looked for only where the plasmon lies under 5 eV.", "At 633 nm, by axis, ε is 2.6 + 9.9i along a, 7.0 + 29i along b and 0.06 + 17i along c. Depending on the polarisation, it reflects 38% along a, 57% along b and 51% along c, a contrast of 19 points.", "The absorption of a small sphere of it in water has no strong, clear peak between 0.5 and 5 eV, but rises to 48 μm² per μm³ by 5 eV. The sphere's plasmon needs ε₁ near −3.5 and a small ε₂.", "From 5.33 eV to 8 eV, the highest that is looked at, ε₁ is negative for one polarisation and positive for another, and that is the widest of several such stretches. But to count as hyperbolic it has to be larger in size than ε₂ in both, and no such range is 0.05 eV wide. Within that stretch it comes nearest at 6.00 eV, where ε is 2.6 + 4.5i along a, −4.6 + 6.3i along b and 3.7 + 5.1i along c."]}, "run_times": {"this_property": ["Our DFT code, r²SCAN single point with independent-particle optics (7 atoms, 720 k-points, 38 empty bands): 16 min on 4 vCPUs (AMD EPYC)."]}}